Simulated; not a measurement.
{"formula": "ZrGeO4", "space_group": "I4_1/a", "property": "the elastic constants, and the bulk, shear and Young's moduli, in a hybrid", "method": {"name": "small strains in a hybrid, starting from the crystal as relaxed in PBE0", "program": "dft", "run_in": "PBE0", "as_run": ["The DFT code strained the relaxed crystal in PBE0. Its stresses are corrected for a coarse k-mesh by runs of r²SCAN."], "in_general": "The crystal is strained slightly along each independent direction, in the hybrid that relaxed it and its own magnetic order. Each cell's atoms are relaxed on a coarse k-mesh, and r²SCAN's change of stress on a fine one corrects for that, except in a magnetic or correlated insulator, or where a strain nearly closes r²SCAN's gap. The moduli are Hill's means at 0 K. The DFT code relaxes the crystal and each strained cell's atoms, and gives the stresses. Our own scripts combine them and fit the constants."}, "notes": ["The DFT code strained the relaxed crystal in PBE0. Its stresses are corrected for a coarse k-mesh by runs of r²SCAN."], "structure": {"origin_choice": 2, "cell": {"a": 4.862, "c": 10.554}, "sites": [["Zr", "4a", 0, 0.25, 0.125], ["Ge", "4b", 0, 0.25, 0.625], ["O", "16f", 0.172, 0.0168, 0.2933]], "relaxed_in": "PBE0", "starting_structure": "a measured one from the Crystallography Open Database"}, "values": {"bulk_modulus_in_GPa": 232, "shear_modulus_in_GPa": 100, "Young's_modulus_in_GPa": 262}, "notes_on_the_results": {"notes": ["Elastic constants in GPa (atoms relaxed under strains of about 1%, x along a and y in the plane of a and b): C₁₁ = 431, C₁₂ = 183, C₁₃ = 142, C₃₃ = 325, C₄₄ = 80.7, C₆₆ = 111, C₁₆ = 22.6.", "A polycrystal, by Hill's mean: bulk modulus 232 GPa, shear modulus 99.9 GPa, Young's modulus 262 GPa, Poisson's ratio 0.31.", "Held at the hybrid's lattice and not its own, and with its atoms relaxed, r²SCAN gives a bulk modulus of 237 GPa and a shear modulus of 99.8 GPa."]}, "run_times": {"this_calculation": ["r²SCAN relaxation in a fixed cell for the elastic constants (12 atoms, 144 k-points, 3 steps): 26 s on 4 vCPUs (Intel Xeon).", "r²SCAN relaxation in a fixed cell for the elastic constants, 4 runs (12 atoms, 144 k-points): from 6 s (4 steps) to 32 s (5 steps) on 16 vCPUs, summing to 64 s.", "PBE0 relaxation in a fixed cell for the elastic constants, 4 runs (12 atoms, 32 k-points): from 8 s (2 steps) to 48 s (4 steps) on 16 vCPUs, summing to 97 s.", "r²SCAN single point for the elastic constants, 8 runs (12 atoms): from 9 s (32 k-points) to 18 s (144 k-points) on 4 vCPUs (Intel Xeon), summing to 1.7 min.", "Together these used 52 vCPU-minutes."]}}